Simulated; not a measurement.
{"formula": "MnNi4Zn5", "space_group": "P4/mmm", "property": "orbital make-up of the electronic states", "method": {"name": "r²SCAN, with Löwdin's projections of the states", "program": "our DFT code", "known_error": "In our tests on 61 crystals, our DFT code and VASP agreed within 0.05 eV on a centre and 1 point on a share nine times in ten, but another choice of orbitals often changes a share by 10 to 60% of itself, and typically moves a centre by 0.1 eV, or by 0.3 for an early metal's d and 0.7 for a metal's p."}, "notes": ["Our DFT code projects the states on free atoms' orbitals, made orthogonal by Löwdin's method, and our own script averages over energy, so counts and shares are approximate.", "A shell's centre is the mean energy of the middle 80% of its filled states, over all its element's atoms, and its marks are the means around their 10% and 90% points. Its count includes its share of the bonds, so a formally empty shell has one too.", "In our tests against measurement (in arXiv:1505.05245 and arXiv:2007.11150), r²SCAN put the d states of Zn and Cd 1.6 to 3.2 eV too high.", "Energies are from the Fermi level, and states are counted down to −12 eV, or −17 for Zn 3d. A shell may have gaps between its marks, so its centre is a mean and needn't be a level. Weight in a distant band can pull a mark far out, and the centre too.", "Densities of states are of both spins, and are converged to about 5%, except beside narrow peaks and in dips. Those at the Fermi level are averaged over about 0.1 eV, so beside a steep edge they take in its tail.", "The rest of the states lies in shells that aren't named, such as most elements' outer s, or in no orbital, as between the atoms. Most metals' empty p shells aren't projected on, so their neighbours' counts and shares take in part of that weight.", "The remaining notes are on the crystal's structure and ground state.", "r²SCAN can give a metal moments that are too large, or that the real one lacks, and can choose the wrong order."], "caution": "The crystal's structure or ground state is in some doubt; see the notes after the results.", "structure": {"cell": {"a": 2.724, "c": 16.304}, "sites": [["Mn", "1a", 0, 0, 0], ["Ni", "2g", 0, 0, 0.2131], ["Ni", "2g", 0, 0, 0.4044], ["Zn", "1d", 0.5, 0.5, 0.5], ["Zn", "2h", 0.5, 0.5, 0.1168], ["Zn", "2h", 0.5, 0.5, 0.3086]], "relaxed_in": "r²SCAN", "starting_structure": "a calculated one from the Alexandria database"}, "values": {"filled_shells": {"Mn 3d": {"electrons_per_atom": 5.8, "centre_eV": -3.03, "lower_mark_eV": -4.7, "upper_mark_eV": -1.2}, "Ni 3d": {"electrons_per_atom": 9.1, "centre_eV": -1.8, "lower_mark_eV": -3.4, "upper_mark_eV": -0.9}, "Zn 3d": {"electrons_per_atom": 10.0, "centre_eV": -7.47, "lower_mark_eV": -7.9, "upper_mark_eV": -6.9}}, "states_at_the_fermi_level_per_eV_per_atom": 0.38, "mean_states_per_eV_per_atom_in_ranges_from_the_fermi_level": {"−1.5 to 0 eV": 1.21, "−0.3 to 0 eV": 0.37, "0 to 0.3 eV": 0.43, "0 to 1.5 eV": 0.4}, "shares_at_the_fermi_level_percent": {"Ni 3d": 40, "Mn 3d": 21, "Zn 3d": 1, "the rest": 37}, "states_at_the_fermi_level_per_eV_per_atom_of_its_element": {"Mn 3d": 0.81, "Ni 3d": 0.38, "Zn 3d": 0.011}}, "ground_state": {"method": "r²SCAN", "program": "our DFT code", "energy_above_hull_meV_per_atom": 32, "magnetic_order": "antiferromagnetic", "kind_of_order_is_decided_in_this_method": false}, "notes_on_the_results": {"notes": ["Within 1.5 eV of the Fermi level the density of states, per eV and atom and averaged over about 0.1 eV, is highest (2.92) at −1.20 eV. It stays above half of that from −1.58 to −0.98 eV, which reaches beyond those 1.5 eV. Within 1.5 eV of the Fermi level it is lowest (0.27) at +1.45 eV.", "The remaining notes are on the crystal's structure and ground state.", "The crystal's relaxation moved far from the starting structure.", "The magnetic order is undecided, since the lowest states are too close to rank with confidence."]}, "run_times": {"this_property": ["Our DFT code, r²SCAN single point with density of states (20 atoms, 507 k-points, 1,728-point k-mesh for the density of states, spin-polarised): 88 s on 16 vCPUs (AMD EPYC)."]}}